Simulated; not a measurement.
{"formula": "Zr4CoAg", "space_group": "P4/mmm", "property": "magnetic ground state among collinear orders", "method": {"name": "r²SCAN", "program": "dft", "known_error": "On metals of V to Ni other than oxides and halides in our tests, it told rightly whether a magnet has a net moment or is an antiferromagnet in 82 of 96, made strong magnets' net moments 14% too large on average, and gave moments to 13 of 22 that have no magnetic order. Its competing phases and elements may have used any of our builds. Put on one zero, their energies agreed within 0.13 meV per atom in nine of ten, but about one magnetic run in fifty ended in another state."}, "notes": ["The moments are spins alone, and a site's is that within a sphere whose radius is about 0.4 of its atom's shortest bond.", "A label such as Zr1 counts that element's sites, in the structure's order.", "r²SCAN puts the magnetic metals Cr, Fe and Co too low in energy beside many of their compounds, so one that has been made can seem unstable, most of all where that element is among its competing phases.", "Plain r²SCAN's moments in the antiferromagnetic metals that we tested were about right where the measured ones are large, but 1 to 2 μB too high where those are about 2 μB or less. Plain r²SCAN also gives moments, small or large, to many metals that have no magnetic order."], "caution": "Some of these results are doubtful; see the notes after them.", "values": {"magnetic_order": "antiferromagnetic", "kind_of_order_is_decided_in_this_method": false, "net_moment_μB_per_formula_unit": 0.0, "site_moments_μB": {"Zr1": [0.03, -0.03], "Zr2": [0.06, -0.06], "Co": [1.54, -1.54]}, "list_of_orders": [{"order": "the ground state's order (spins opposed in none of the Co–Co pairs at 3.23 Å and all at 11.52 Å)", "energy_meV_per_magnetic_atom": -5.6}, {"order": "spins opposed in none of the Co–Co pairs at 3.23 Å and half at 11.52 Å", "energy_meV_per_magnetic_atom": -0.5}, {"order": "parallel spins", "energy_meV_per_magnetic_atom": 0}, {"order": "spins opposed in 1/4 of the Co–Co pairs at 3.23 Å and none at 11.52 Å", "energy_meV_per_magnetic_atom": 36}, {"order": "spins opposed in all of the Co–Co pairs at 3.23 Å and none at 11.52 Å", "energy_meV_per_magnetic_atom": 96}]}, "structure": {"cell": {"a": 3.226, "c": 11.518}, "sites": [["Zr", "2g", 0, 0, 0.3267], ["Zr", "2h", 0.5, 0.5, 0.1408], ["Co", "1a", 0, 0, 0], ["Ag", "1d", 0.5, 0.5, 0.5]], "relaxed_in": "r²SCAN", "starting_structure": "a calculated one, made by putting other elements into a structure from the Materials Project or the Crystallography Open Database and relaxing it with the learned potential PET-OMat"}, "ground_state": {"method": "r²SCAN", "program": "dft", "energy_above_hull_meV_per_atom": 4}, "notes_on_the_results": {"notes": ["By their coarse meshes of k-points, the list's energies can be several meV off.", "The magnetic order is undecided, since the lowest states are too close to rank with confidence. One of them has a net moment of 1.1 μB per formula unit, and the values are for another. Spins are parallel out to 10.20 Å, and opposed in all of the Co–Co pairs at 11.52 Å and in none at 11.63 Å. The spins form alternating (001) layers, 11.5 Å apart.", "This is the lowest state found from ten collinear starts. The list's distances and energies, per Co, are from rougher runs with fewer k-points, on the structure relaxed from parallel spins. With the full k-points, and relaxed only where that promised a gain, this state lies 2.5 meV per Co below parallel spins. Relaxing this order promised next to no gain, so its structure is the one to which the parallel start relaxed. The list leaves out further states, from +48 up."]}}